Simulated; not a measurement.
{"formula": "TiBrCl", "space_group": "Pmn2_1", "property": "magnetic ordering temperature, exchange couplings and magnons", "method": {"name": "r²SCAN+U+rVV10 (U = 1.4 eV on Ti) fit to collinear orders' energies, with a classical Monte Carlo", "program": "The DFT code and UppASD 6.0.2", "known_error": "On oxides and fluorides with a U it was mostly too low, and came within a quarter of the measured ordering temperature for 7 of 9 in our first test but only 1 of 11 in a second, where it gave 0.1 to 2 times the measured one, and it was far too high for a ferromagnetic iodide."}, "notes": ["These values belong to the calculated collinear order, which may well not be the real one, and another order would have others.", "The couplings are from the energies of collinear orders, with the relaxed crystal held. 27 runs were made, in cells of up to 24 atoms. The k-meshes have 15 to 30 points.", "The model leaves out anisotropy, which can hold a collinear order against a small gain.", "The Curie–Weiss temperature is much rougher than an ordering temperature, and can have the wrong sign where couplings compete.", "A coupling's neighbours are the number of such pairs that an atom of its first site has, on average.", "With the same couplings, quantum spins S would have mean-field and Curie–Weiss temperatures (S + 1)/S times as large as these classical ones.", "With a U the couplings and magnons may still be too strong. Classical spins order too low, which can hide that in the temperature.", "An element's sites are numbered as they come in the structure.", "The remaining notes are on the crystal's structure and ground state.", "In our tests on five chlorides and bromides, the gap in r²SCAN with a U was up to 1.5 eV too narrow.", "r²SCAN+U+rVV10 can choose the wrong magnetic order, or give one to a crystal that really has none."], "caution": "Some of these results are doubtful; see the notes after them.", "structure": {"cell": {"a": 3.793, "b": 6.575, "c": 12.294}, "sites": [["Ti", "2a", 0, -0.0985, -0.0014], ["Ti", "2a", 0, 0.5981, 0.5], ["Br", "2a", 0, 0.2663, 0.3709], ["Br", "2a", 0, 0.9332, 0.6269], ["Cl", "2a", 0, 0.2345, 0.89], ["Cl", "2a", 0, 0.5715, 0.1092]], "relaxed_in": "r²SCAN+U+rVV10 (U = 1.4 eV on Ti)", "starting_structure": "a calculated one from the Open Quantum Materials Database"}, "values": {"neel_temperature_K": null, "mean_field_temperature_K": null, "curie_weiss_temperature_K": -147, "model_keeps_the_order": false, "magnon_bandwidth_meV": null, "mean_spins_with_what_they_induce_μB": {"Ti1": 2.0, "Ti2": 2.0}, "chief_couplings": [{"pair": "Ti1–Ti1", "distance_Å": 3.79, "neighbours": 2, "spins": "opposed", "J_meV": -7.92}, {"pair": "Ti1–Ti1", "distance_Å": 6.57, "neighbours": 2, "spins": "opposed", "J_meV": -0.42}, {"pair": "Ti1–Ti1", "distance_Å": 6.57, "neighbours": 4, "spins": "half opposed", "J_meV": 0.03}, {"pair": "Ti1–Ti1", "distance_Å": 7.59, "neighbours": 4, "spins": "parallel", "J_meV": 0.19}, {"pair": "Ti2–Ti2", "distance_Å": 3.79, "neighbours": 2, "spins": "opposed", "J_meV": -4.58}, {"pair": "Ti2–Ti2", "distance_Å": 6.57, "neighbours": 2, "spins": "opposed", "J_meV": -0.92}, {"pair": "Ti2–Ti2", "distance_Å": 6.57, "neighbours": 4, "spins": "half opposed", "J_meV": 0.02}, {"pair": "Ti2–Ti2", "distance_Å": 7.59, "neighbours": 4, "spins": "parallel", "J_meV": 0.29}, {"pair": "Ti1–Ti2", "distance_Å": 3.8, "neighbours": 2, "spins": "half opposed", "J_meV": -6.31}, {"pair": "Ti1–Ti2", "distance_Å": 3.8, "neighbours": 2, "spins": "half opposed", "J_meV": -6.27}, {"pair": "Ti1–Ti2", "distance_Å": 6.45, "neighbours": 1, "spins": "opposed", "J_meV": 0.04}, {"pair": "Ti1–Ti2", "distance_Å": 7.68, "neighbours": 1, "spins": "opposed", "J_meV": 0.03}]}, "ground_state": {"method": "r²SCAN+U+rVV10", "program": "dft", "energy_above_hull_meV_per_atom": 6, "magnetic_order": "antiferromagnetic"}, "notes_on_the_results": {"notes": ["They are fitted to E = −Σ J e·e over pairs of unit vectors, so a positive J favours parallel spins. There are 16 couplings, out to 7.7 Å, which take in those of longer bonds. Of the couplings, 4 are too small to tell from none, and taken as none. The fit has no separate term for 4 bonds within that reach, the shortest at 6.57 Å, so their couplings are either missing or taken in by others. The model lacks a coupling between spins two steps apart along a row of neighbours, at 7.6 Å, which no order in a merely doubled cell can show. The fit misses the energies by 0.02 meV per spin, where those energies span 27 meV per spin.", "All of one atom's couplings add up to: Ti1 +17.4, Ti2 +12.1 meV. In such a sum each counts as positive where it favours this order. In the model, parallel spins lie 26 meV per spin above this order, with the structure held.", "Cooled in UppASD, the model ends in a spiral or canted state, 1.2 meV per spin below this order. That gain is 13.5% of the cooled state's energy. In that state the Ti1–Ti2 pairs at 3.80 Å that are parallel in this order have a mean cosine of −0.55, and the Ti1–Ti2 pairs at 3.80 Å that are opposed in this order have a mean cosine of −0.55.", "In a classical Monte Carlo (UppASD) the cooled state orders at 15 K, against 67 K in mean field. Since that state isn't the collinear order that was calculated, neither of its temperatures is given as a value. In one direction its order has next to no stiffness, since its layers or chains are hardly coupled or since couplings cancel, and a lone layer or chain of such spins never quite orders. So the Monte Carlo's figure is only an estimate: the temperature at which the order spreads across the finite sample that was simulated, or across one of its layers. Whether and where the real crystal orders would depend on its anisotropy and on quantum fluctuations, which are left out.", "The remaining notes are on the crystal's structure and ground state.", "The crystal's relaxation moved far from the starting structure."]}, "run_times": {"this_property": ["r²SCAN+U+rVV10 single point, 21 runs (24 atoms, spin-polarised): from 16 s (15 k-points) to 1.7 min (20 k-points) on 16 vCPUs (Intel Xeon), summing to 11 min.", "r²SCAN+U+rVV10 single point, 6 runs (spin-polarised): from 30 s (12 atoms, 30 k-points) to 71 s (24 atoms, 15 k-points) on 4 vCPUs (Intel Xeon), summing to 5.2 min.", "UppASD, classical Heisenberg Monte Carlo temperature scan with the model's ground state (8 spins and 72 couplings per cell, supercells of some thousands of spins): 63 s on 16 vCPUs (AMD EPYC).", "Together these used 3.6 vCPU-hours."]}}